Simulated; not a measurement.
{"formula": "Hf3Ni2Ir", "space_group": "Cmmm", "property": "electric field gradients and quadrupole couplings", "method": {"name": "r²SCAN", "program": "our DFT code", "known_error": "These runs use's own PAW data, which differ from the ground state's."}, "notes": ["The gradients are for atoms at rest. Vzz is the tensor's principal value of largest size. A coupling is the size of eQVzz/h, for the isotope's tabulated quadrupole moment Q (Stone, IAEA, INDC(NDS)-0833, 2021). A site's number counts its element's sites in the structure's order.", "Spin–orbit coupling is left out, which can move the gradients at and beside Hf and Ir. In our tests it moved some heavy elements' by next to nothing, and Bi's in Bi₂Se₃ by over half."], "caution": "Some of these results are doubtful; see the notes after them.", "structure": {"cell": {"a": 4.492, "b": 13.811, "c": 3.166}, "sites": [["Hf", "2a", 0, 0, 0], ["Hf", "4i", 0, 0.3275, 0], ["Ni", "4j", 0, 0.1522, 0.5], ["Ir", "2c", 0.5, 0, 0.5]], "relaxed_in": "r²SCAN", "starting_structure": "a calculated one from the Alexandria database"}, "values": {"sites": {"Hf1": {"Vzz_1e21_V_per_m2": 8.4, "asymmetry": 1.0, "isotope": "177Hf", "quadrupole_coupling_size_MHz": 685, "highest_NQR_line_MHz": 131}, "Hf2": {"Vzz_1e21_V_per_m2": -5.13, "asymmetry": 0.6, "isotope": "177Hf", "quadrupole_coupling_size_MHz": 418, "highest_NQR_line_MHz": 86.2}, "Ni": {"Vzz_1e21_V_per_m2": -0.26, "asymmetry": 0.47, "isotope": "61Ni", "quadrupole_coupling_size_MHz": 1.02, "highest_NQR_line_MHz": 0.526}, "Ir": {"Vzz_1e21_V_per_m2": -16.6, "asymmetry": 0.86, "Vzz_axis": "along b", "isotope": "191Ir", "quadrupole_coupling_size_MHz": 327, "highest_NQR_line_MHz": 182}}}, "ground_state": {"method": "r²SCAN", "program": "our DFT code", "energy_above_hull_meV_per_atom": 76, "magnetic_order": "none"}, "notes_on_the_results": {"notes": ["By Löwdin's projections in our DFT code, Ir's d orbitals hold 7.95 electrons, and dxy + dx²−y² − (dxz + dyz)/2 − dz² is +0.01, with z along the axis of Vzz. These counts move charge from anions to cations, so they compare only between sites with like neighbours, and to about 0.03 electron. A positive imbalance makes Vzz more positive, but uneven p orbitals, which aren't counted, often outweigh it.", "The gradient at Ir is less sure than the known error says.", "The gradient at Ni is less sure than the known error says. In our repeats of gradients over 0.3 × 10²¹ V/m² that passed our other checks, our DFT code's and VASP's sizes differed by over a quarter at 17 of 48 sites of Ni, against 4% of the sites of most other elements.", "At Hf1, Hf2 and Ni, a coarser mesh of k-points may change the gradient by up to a quarter, or by 0.04 × 10²¹ V/m² where it is small.", "Where the asymmetry is near 1, Vzz's sign and axis say little."]}, "run_times": {"this_property": ["Our DFT code, r²SCAN single point with electric field gradients (6 atoms, 3,888 k-points): 3.9 min on 4 vCPUs (Intel Xeon).", "Our DFT code, r²SCAN single point with electric field gradients on a coarser k-mesh as a check (6 atoms, 1,920 k-points): 90 s on 4 vCPUs (Intel Xeon).", "Our DFT code, r²SCAN single point (6 atoms, 936 k-points): 33 s on 4 vCPUs (AMD EPYC).", "Together these used 24 vCPU-minutes."]}}